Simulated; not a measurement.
{"formula": "NaCN", "space_group": "Pmmn", "property": "surface energy and band edges", "of": {"face": "(1 1 1)", "termination": "C, with Na at 0.23 Å beneath it as cut"}, "method": {"name": "r²SCAN on a slab, with HSE06 for the band edges that are marked so", "program": "dft", "known_error": "In our tests on ten faces, ionisation energies were on average 0.4 eV off in HSE06 and 0.8 in r²SCAN, and up to 1.1 and 1.7 too low (MgO), and seven faces' affinities 0.3 and 0.4 eV off on average, and up to 0.9 and 1.2; the surface energy is untested."}, "notes": ["The band edges are the crystal's own, and leave out the face's states in the gap.", "The cut breaks 10.8 Na–C (2.68 to 2.81 Å) and 10.8 Na–N (2.48 to 2.72 Å) bonds per nm², for the two new faces together.", "The slab is bare and stoichiometric. A learned potential (PET-OMat) chose its cut and starting positions, from which r²SCAN relaxed it, with its middle held. A reconstruction may have been missed.", "The remaining notes are on the crystal's structure and ground state.", "The gap in r²SCAN is typically 20 to 30% too narrow, by our tests."], "caution": "The crystal's structure or ground state is in some doubt; see the notes after the results.", "structure": {"origin_choice": 2, "cell": {"a": 3.604, "b": 5.392, "c": 4.853}, "sites": [["Na", "2a", 0.25, 0.25, 0.2147], ["C", "2b", 0.25, 0.75, 0.3768], ["N", "2b", 0.25, 0.75, 0.1361]], "relaxed_in": "r²SCAN", "starting_structure": "a calculated one from the Materials Project", "slab": {"atoms": 42, "thickness_A": 17.8, "surface_cell": {"a": 6.04, "b": 6.49, "gamma": 70.6}}}, "values": {"surface_energy_J_per_m2": 0.23, "ionisation_energy_eV": 7.11, "electron_affinity_eV": 1.44, "ionisation_energy_hse06_eV": 7.85, "electron_affinity_hse06_eV": 1.0, "gap_at_face_eV": 5.54, "filled_surface_states_above_valence_top_eV": 0.13, "tensile_surface_stress_averaged_over_directions_N_per_m": 0.1, "outer_atoms_move_out_from_slab_middle_A": {"C": -0.13}}, "ground_state": {"method": "r²SCAN", "program": "dft", "energy_above_hull_meV_per_atom": 191, "magnetic_order": "none"}, "notes_on_the_results": {"notes": ["Another cut of this face gives 0.25 J/m².", "The remaining notes are on the crystal's structure and ground state.", "Learned potentials relaxed some other structures of this formula and put them higher, and DFT didn't calculate them, so one may still be lower."]}, "run_times": {"this_property": ["The learned potential PET-OMat, first guess at the structure, which DFT may not use (6 atoms): 10 s on 4 vCPUs (AMD EPYC).", "The learned potential PET-OMat, screening and relaxations of candidate slabs, 3 runs (at most 128 atoms): from 60 s (1 face) to 3.2 min (12 faces) on 16 vCPUs, summing to 5.6 min.", "r²SCAN relaxation in a fixed cell, 8 runs (cell with vacuum): from 6 s (18 atoms, 20 k-points, 4 steps) to 18 s (42 atoms, 9 k-points, 7 steps) on 16 vCPUs (AMD EPYC), summing to 84 s.", "r²SCAN single point, 10 runs: from 3 s (6 atoms, 150 k-points) to 18 s (30 atoms, 16 k-points, cell with vacuum) on 4 vCPUs (AMD EPYC), summing to 93 s.", "r²SCAN single point, 5 runs (16 k-points, cell with vacuum): from 8 s (30 atoms) to 12 s (42 atoms) on 16 vCPUs (AMD EPYC), summing to 47 s.", "r²SCAN single point with band energies, 4 runs (cell with vacuum): from 6 s (24 atoms, 30 k-points, bands at 33 k-points) to 22 s (42 atoms, 16 k-points, bands at 20 k-points) on 16 vCPUs (AMD EPYC), summing to 67 s.", "r²SCAN single point with band energies, 2 runs (6 atoms, bands at 1 k-point): 3 s (54 k-points) and 4 s (72 k-points) on 4 vCPUs (AMD EPYC).", "HSE06 single point with band energies (6 atoms, 54 k-points, bands at 4 k-points): 6 s on 16 vCPUs (AMD EPYC).", "HSE06 single point, 4 runs (cell with vacuum): from 7 s (18 atoms, 12 k-points) to 15 s (30 atoms, 4 k-points) on 16 vCPUs (AMD EPYC), summing to 47 s.", "Together these used 2.7 vCPU-hours.", "These runs were for 4 cuts of its faces together."]}}